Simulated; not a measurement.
{"series": "Capture at the levels of P_Si–v_Ge in SiGe, ordered as zinc blende (the real alloy is random)", "what_changes": "the charge", "about": "These values are gathered from the members' own records, and the series may have further members that aren't given here. A pair of members is compared in the methods that have both. The methods disagree on it if two put it in opposite orders, each by more than any stated margin, and it's otherwise too close to tell if one is within that margin. Signs are counted likewise. A percentage is null where the mean size is within the margin. Agreement between methods doesn't show that they're right.", "quantities": [{"quantity": "the level above the valence band, in eV", "methods_and_checks": ["DFT, in supercells of 120 to 224 sites, with the screened hybrid HSE06, r²SCAN with 1/ε∞ of exact exchange (DD-r²SCAN), the middle-range hybrid HISS and plain r²SCAN. Each has its own band edges and its own curves, along the line between the two charges' minima. A small v is a vacancy. HSE06's levels passed their lab check, missing 55 measured ones, mostly in Si, Ge and GaN, by 0.13 eV on average (10% of the gap), while HISS's and r²SCAN's failed it. HSE06's differences within a host missed by 0.14 eV, nearly their own mean size, its only three in oxides were about 0.4 eV too shallow, and no gate oxide or silicon nitride was checked."], "members": [{"member": "(0/-1)", "note": "Its own record has further notes. The search for starts, in HSE06 or r²SCAN, met a state well under its own lowest P_Si–v_Ge(0), at this charge or another, in which the host had rearranged further or another defect had formed. That state wasn't taken as a start. The search for starts, in HSE06 or r²SCAN, met a state well under its own lowest P_Si–v_Ge(-1), at this charge or another, in which the host had rearranged further or another defect had formed. That state wasn't taken as a start.", "HSE06": 0.39, "DD-r²SCAN": 0.43, "HISS": 0.75, "r²SCAN": 0.23}, {"member": "(-1/-2)", "note": "Its own record has further notes. It's outside the gap in r²SCAN. The search for starts, in HSE06 or r²SCAN, met a state well under its own lowest P_Si–v_Ge(-1), at this charge or another, in which the host had rearranged further or another defect had formed. That state wasn't taken as a start. The search for starts, in HSE06 or r²SCAN, met a state well under its own lowest P_Si–v_Ge(-2), at this charge or another, in which the host had rearranged further or another defect had formed. That state wasn't taken as a start.", "HSE06": 1.04, "r²SCAN": 0.82}]}, {"quantity": "the mean of the two charges' relaxation energies, in eV", "methods_and_checks": ["DFT, in supercells of 120 to 224 sites, with the screened hybrid HSE06, r²SCAN with 1/ε∞ of exact exchange (DD-r²SCAN), the middle-range hybrid HISS and plain r²SCAN. Each has its own band edges and its own curves, along the line between the two charges' minima. A small v is a vacancy. These missed their lab check: 20 in HSE06, mostly in GaN, were too large by 0.17 eV on average (53% of their mean), as an offset and not a factor, though changes within a host were good to 28%."], "members": [{"member": "(0/-1)", "note": "Its own record has further notes. DD-r²SCAN's and r²SCAN's rest on an extended curve.", "HSE06": 0.28, "DD-r²SCAN": 0.32, "HISS": 0.39, "r²SCAN": 0.23}, {"member": "(-1/-2)", "note": "Its own record has further notes.", "HSE06": 0.13, "DD-r²SCAN": 0.14, "r²SCAN": 0.11}], "agreement": {"margin": 0.03, "all methods": {"on_each_member's_sign": {"agree": 2, "disagree": 0}, "on_each_pair's_order": {"disagree": 0}}, "DD-r²SCAN against HSE06": {"on_each_member's_sign": {"agree": 2, "disagree": 0}, "on_each_pair's_order": {"disagree": 0}, "mean_difference": 0.025, "mean_absolute_difference_as_percent_of_the_mean_size": 12.2, "mean_absolute_difference_in_changes_between_members_as_percent_of_their_mean_size": 20.0}, "r²SCAN against HSE06": {"on_each_member's_sign": {"agree": 2, "disagree": 0}, "on_each_pair's_order": {"disagree": 0}, "mean_difference": -0.035, "mean_absolute_difference_as_percent_of_the_mean_size": 17.1, "mean_absolute_difference_in_changes_between_members_as_percent_of_their_mean_size": 20.0}}}, {"quantity": "the classical barrier to capturing an electron, in eV, where the level is in the gap and the curves give one under 2.5", "methods_and_checks": ["DFT, in supercells of 120 to 224 sites, with the screened hybrid HSE06, r²SCAN with 1/ε∞ of exact exchange (DD-r²SCAN), the middle-range hybrid HISS and plain r²SCAN. Each has its own band edges and its own curves, along the line between the two charges' minima. A small v is a vacancy. These missed their lab check: half of 16 in HSE06 were 0.12 to 2.3 eV where the measured activation energy is under 0.09, so a high one doesn't show that the real capture is slow."], "members": [{"member": "(0/-1)", "note": "Its own record has further notes. HSE06's is not found, as the level stops moving. r²SCAN's rests on an extended curve."}, {"member": "(-1/-2)", "note": "Its own record has further notes.", "HSE06": 0.01, "DD-r²SCAN": 0.0}]}]}